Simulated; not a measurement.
{"formula": "CaInAlS4", "space_group": "Cmcm", "property": "Bader charges", "method": {"name": "r²SCAN, with Bader's analysis of the density", "program": "our DFT code", "known_error": "In our tests on over 100 crystals, our DFT code's and VASP's mean charges of an element differed by 0.01 e in the median, and by about 0.3 e at most, in perchlorates, where our DFT code's match a calculation with all the electrons."}, "notes": ["Sites are numbered by element in the order of the structure's list, and are given only where an element's atoms differ by 0.05 e or more.", "A Bader charge is not an oxidation state: in a salt it's usually smaller, and in an alloy it also counts how the atoms share the space.", "Our own script averages the atoms' charges, and gives any maximum of the density on a bond between two like atoms of a non-metal or metalloid to those atoms.", "The remaining notes are on the crystal's structure and ground state.", "The gap in r²SCAN is typically 20 to 30% too narrow, by our tests."], "values": {"mean_charges_e": {"Ca": 1.55, "In": 1.39, "Al": 2.35, "S": -1.32}, "charges_of_unlike_sites_e": {"S1": -1.28, "S2": -1.36}, "mean_basin_volumes_Å3": {"Ca": 13.4, "In": 19.0, "Al": 5.3, "S": 32.9}}, "structure": {"cell": {"a": 7.555, "b": 11.586, "c": 7.733}, "sites": [["Ca", "4a", 0, 0, 0], ["In", "4c", 0, 0.3543, 0.25], ["Al", "4c", 0, 0.6413, 0.25], ["S", "8f", 0, 0.242, 0.5186], ["S", "8g", 0.2287, 0.5123, 0.25]], "relaxed_in": "r²SCAN", "starting_structure": "a calculated one from the Alexandria database"}, "ground_state": {"method": "r²SCAN", "program": "our DFT code", "energy_above_hull_meV_per_atom": 35, "magnetic_order": "none"}, "run_times": {"this_property": ["Our DFT code, r²SCAN single point with Bader charges (14 atoms, 128 k-points): 24 s on 4 vCPUs (AMD EPYC)."]}}